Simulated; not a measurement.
{"formula": "Cs", "space_group": "Fm-3m", "property": "sound speeds, the Debye temperature, and rough estimates of the thermal conductivity", "method": {"name": "Christoffel's equation for sound, starting from the crystal as relaxed in r²SCAN", "program": "dft", "in_general": "The elastic constants, from strained cells in the ground state's own method, give the speeds and the Debye temperature. Cahill's model gives the conductivity of a glass, and Slack's formula a rough one for the crystal, with no scattering calculated and the anharmonicity guessed from Poisson's ratio. In our test on 51 measured crystals, with r²SCAN's elastic constants, Slack's was typically off by a factor of 2.6, either way. The ground state's own program gives the stresses. Our own scripts fit the elastic constants to them, and apply the published formulas."}, "caution": "Some of these results are doubtful; see the notes after them.", "structure": {"cell": {"a": 7.926}, "sites": [["Cs", "4a", 0, 0, 0]], "relaxed_in": "r²SCAN", "starting_structure": "a calculated one from the Materials Project"}, "values": {"longitudinal_sound_speed_of_a_polycrystal_in_km/s": null, "shear_sound_speed_of_a_polycrystal_in_km/s": null, "Debye_mean_of_the_sound_speeds_in_km/s": null, "highest_sound_speed_in_any_direction_in_km/s": null, "lowest_sound_speed_in_any_direction_in_km/s": null, "acoustic_impedance_of_a_polycrystal_in_MRayl": null, "Debye_temperature_from_the_elastic_constants_in_K": null, "least_lattice_thermal_conductivity_at_300_K_by_Cahill's_model_in_W/(m_K)": null, "lattice_thermal_conductivity_at_300_K_by_Slack's_formula_in_W/(m_K)": null}, "notes_on_the_results": {"notes": ["Sound, from the elastic constants by the DFT code's r²SCAN: there are no speeds to give.", "Elastic constants in GPa (atoms relaxed under strains of about 2%): C₁₁ = 1.9, C₁₂ = 1.7, C₄₄ = 1.2.", "Hill's mean would give a bulk modulus of 1.8 GPa and a shear modulus of 0.5 GPa. Those may be far off, and don't count as results, since a strain in the proportions ε₁ = ε₂ = −0.5, ε₃ = 1 costs too little to tell whether the crystal is mechanically stable."]}, "run_times": {"this_calculation": ["r²SCAN relaxation in a fixed cell for the elastic constants, 2 runs (1 atom, 15×15×15 k-mesh, 1 step): 8 to 20 s each on 16 vCPUs (Intel Xeon)."]}}